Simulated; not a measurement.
{"formula": "Y3IrO6", "space_group": "R-3", "property": "point defect", "of": {"defect": "Hf on Y's site"}, "method": {"name": "HSE06 supercell at one k-point, with the atoms held where r²SCAN left them after a search in PBEsol, and corrected for its size", "program": "VASP 6.6.1, with our DFT code for the band gap and the permittivities, and pydefect 0.10.1 for the correction", "known_error": "Twenty donors' levels were 0.13 eV from measured ones on average, but the eight deeper than 0.1 eV were 0.3 off and the worst 1.2."}, "notes": ["Charges from +1 to −1 were calculated, in a supercell of 60 atoms whose images lie 9.7 Å apart. There, at one mean-value k-point, away from Γ, VASP relaxed eleven defect structures with PBEsol, and then, with r²SCAN, the best at each charge that the defect held. A relaxation stops, often at its first step in the second functional, once it is predicted to gain under 4 meV more in the first or 8 meV in the second, and that gain is counted. One that runs out of steps may have up to 50 meV left. The size correction (after Kumagai and Oba) uses a static permittivity of 13.2 to 13.6 by axis.", "Where Hf has a partly filled d or f shell, its levels are less sure, since its structures and spins come from semilocal functionals, and a hybrid too can misplace such a shell.", "Each charge's spin was chosen at a k-point that splits degenerate levels, and in PBEsol unless another came close there, so a higher one may be the true one. Only the nearest neighbours are listed, so longer bonds may be left out.", "In such a compound of Ir, HSE06's gap may be too wide as well as too narrow, and the levels' depths err with it.", "Spin–orbit coupling is left out, though it is strong in the 5d shell of Hf, so any level or spin that involves that shell is less sure.", "The remaining notes are on the crystal's structure and ground state.", "In our tests on compounds of Rh, Ir, Pd, Pt or Au with oxygen or a halogen, the gap in r²SCAN was typically 30 to 50% narrower than HSE06's, which may itself be too wide.", "With spin–orbit coupling a gap in r²SCAN is usually too narrow, so it needn't be nearer the real one than the gap without."], "caution": "Some of these results are doubtful; see the notes after them.", "values": {"host_band_gap_eV": 3.85, "stable_charges": null, "transition_levels": [{"charges": "+1/-1", "above_valence_band_eV": null, "below_conduction_band_eV": null}]}, "structure": {"cell": {"a": 9.669, "c": 9.996}, "sites": [["Y", "18f", 0.0464, 0.267, 0.1865], ["Ir", "3a", 0, 0, 0], ["Ir", "3b", 0, 0, 0.5], ["O", "18f", 0.0305, 0.197, 0.8939], ["O", "18f", 0.0366, 0.2094, 0.4017]], "relaxed_in": "r²SCAN", "starting_structure": "a calculated one from the Alexandria database"}, "ground_state": {"method": "r²SCAN", "program": "our DFT code", "energy_above_hull_meV_per_atom": 78, "magnetic_order": "none"}, "notes_on_the_results": {"notes": ["VASP then ran HSE06 on three of the defect's structures and on the perfect cell, with the atoms held. Those are the states that were stable in r²SCAN or might become so, with any other spin that lay lowest in PBEsol but that neither of the two could hold, and the hybrid hasn't tested any other charge. The valence-band top is the perfect cell's highest level, moved by r²SCAN's step from its k-point to the true top, and the gap of 3.9 eV is HSE06's by our DFT code. These values leave out spin–orbit coupling, which narrows the ground state's gap by 0.21 eV.", "The study in r²SCAN has these doubts. At a charge of −1, but for the move of the conduction-band bottom to HSE06's, electrons are bound hardly more deeply than in the perfect crystal, if at all, and may lie on the host. So that charge isn't counted. Whether a charge more negative than +1 is stable isn't known, since that turns on an energy that this method can't give. The hybrid ran only on its structures, so a level beside a charge of −1 isn't settled here either.", "As the Fermi level rises through the gap, the defect's charge seems to go from +1 to −1. (+1/−1) isn't settled, and came out 2.20 eV above the valence-band top and 1.65 eV below the conduction-band bottom. It takes more than one electron at once, but there the charge 0 lies 0.02 eV higher, so near that a negative U isn't shown.", "Counting from the valence-band top, the study from r²SCAN's energies, in the same gap, has (+1/−1) at 2.14 eV. Not all of that study's levels are settled.", "At a charge of +1, it has 6 O at 2.03 to 2.17 Å, where Y had 6 O at 2.21 to 2.33 Å. At a charge of −1, it has 6 O at 1.93 to 2.20 Å, where Y had 6 O at 2.21 to 2.33 Å, and one O atom has moved 0.9 Å off its site."]}, "run_times": {"this_property": ["Our DFT code, r²SCAN single point (20 atoms, 54 k-points): 11 s on 4 vCPUs (Intel Xeon 6975P-C).", "Our DFT code, HSE06 single point with band energies (20 atoms, 54 k-points, bands at 1 k-point): 72 s on 16 vCPUs (AMD EPYC).", "Our DFT code, r²SCAN single point with band energies (20 atoms, 81 k-points, bands at 4 k-points): 7 s on 4 vCPUs (AMD EPYC).", "Our DFT code, r²SCAN DFPT Γ-point phonons, permittivity and Born charges with their ground state (20 atoms, 54 k-points, further k-points of its own for the field's response): 2.7 min on 4 vCPUs (Intel Xeon 6975P-C).", "pydefect, finite-size charge corrections, 12 runs: 2 to 3 s each on 4 vCPUs (AMD EPYC), summing to 28 s.", "Its runs, timed or not, include those on the perfect crystal, and the semilocal search for the defect's structures."]}}